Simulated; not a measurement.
{"formula": "C16H16S2", "space_group": "P2_1/c", "property": "Bader charges", "method": {"name": "r²SCAN+rVV10, with Bader's analysis of the density", "program": "our DFT code", "known_error": "In our tests on over 100 crystals, our DFT code's and VASP's mean charges of an element differed by 0.01 e in the median, and by about 0.3 e at most, in perchlorates, where our DFT code's match a calculation with all the electrons."}, "notes": ["Sites are numbered by element in the order of the structure's list, and are given only where an element's atoms differ by 0.05 e or more.", "A Bader charge is not an oxidation state: in a salt it's usually smaller, and in an alloy it also counts how the atoms share the space.", "Our own script averages the atoms' charges, and gives any maximum of the density on a bond between two like atoms of a non-metal or metalloid to those atoms.", "The remaining notes are on the crystal's structure and ground state.", "In a crystal of molecules, the gap in r²SCAN+rVV10 was typically 35 to 45% narrower than by G₀W₀ in our tests."], "values": {"mean_charges_e": {"C": -0.06, "H": 0.06, "S": 0.05}, "charges_of_unlike_sites_e": {"C1": -0.04, "C2": -0.14, "C3": -0.04, "C4": 0.0, "C5": -0.05, "C6": -0.16, "C7": -0.04, "C8": -0.04}, "mean_basin_volumes_Å3": {"C": 10.9, "H": 6.7, "S": 25.5}}, "structure": {"cell": {"a": 4.993, "b": 8.509, "c": 15.73, "beta": 88.92}, "sites": [["C", "4e", 0.029, 0.1081, 0.3183], ["C", "4e", 0.0345, 0.5584, 0.027], ["C", "4e", 0.0459, 0.5896, 0.2655], ["C", "4e", 0.1125, 0.5329, 0.1159], ["C", "4e", 0.2644, 0.0046, 0.7849], ["C", "4e", 0.2788, 0.6505, 0.5559], ["C", "4e", 0.3326, 0.0608, 0.6358], ["C", "4e", 0.4067, 0.0803, 0.72], ["H", "4e", 0.0645, 0.1501, 0.1843], ["H", "4e", 0.1988, 0.1816, 0.3334], ["H", "4e", 0.2194, 0.6495, 0.6229], ["H", "4e", 0.2886, 0.5297, 0.5328], ["H", "4e", 0.3234, 0.0177, 0.8505], ["H", "4e", 0.4502, 0.1161, 0.5853], ["H", "4e", 0.4741, 0.7064, 0.547], ["H", "4e", 0.4216, 0.6532, 0.7659], ["S", "4e", 0.0289, 0.7439, 0.4914]], "relaxed_in": "r²SCAN+rVV10", "starting_structure": "a measured one from the Crystallography Open Database"}, "ground_state": {"method": "r²SCAN+rVV10", "program": "our DFT code", "energy_above_hull_meV_per_atom": 150, "magnetic_order": "none"}, "notes_on_the_results": {"notes": ["The remaining notes are on the crystal's structure and ground state.", "Its volume ends 6% smaller than in the measured structure from which it began. The calculation leaves out thermal and zero-point expansion."]}, "run_times": {"this_property": ["Our DFT code, r²SCAN+rVV10 single point with Bader charges (68 atoms, 64 k-points): 34 s on 16 vCPUs (AMD EPYC)."]}}